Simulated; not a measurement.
{"formula": "CaLa2N2", "space_group": "Immm", "property": "electric field gradients and quadrupole couplings", "method": {"name": "r²SCAN", "program": "dft", "known_error": "In our tests on 74 crystals, none a known magnet or with a U, 83 quadrupole couplings lay typically 10% from the measured ones, but small ones can be far off, and in four salts with nearly degenerate d orbitals Fe's Mössbauer splittings were mostly 1.6 to 3 times too large."}, "notes": ["The gradients are for atoms at rest. Vzz is the tensor's principal value of largest size. A coupling is the size of eQVzz/h, for the isotope's tabulated quadrupole moment Q (Stone, IAEA, INDC(NDS)-0833, 2021).", "The gradients are those of the magnetic state, whose order, uneven filling of the orbitals or slight distortion can give a site a gradient or an asymmetry that the structure's symmetry forbids. Where it makes a site's atoms differ, the largest is given. An NQR line leaves out the hyperfine field of that order, which would split it."], "caution": "Some of these results are doubtful; see the notes after them.", "values": {"sites": {"Ca": {"Vzz_1e21_V_per_m2": 4.21, "asymmetry": 0.19, "isotope": "43Ca", "quadrupole_coupling_size_MHz": 4.16, "highest_NQR_line_MHz": 0.888}, "La": {"Vzz_1e21_V_per_m2": -10.9, "asymmetry": 0.33, "isotope": "139La", "quadrupole_coupling_size_MHz": 54.5, "highest_NQR_line_MHz": 11.5}, "N": {"Vzz_1e21_V_per_m2": -0.81, "asymmetry": 0.73, "Vzz_axis": "along a", "isotope": "14N", "quadrupole_coupling_size_MHz": 0.4, "highest_NQR_line_MHz": 0.373}}}, "structure": {"cell": {"a": 3.662, "b": 5.413, "c": 11.102}, "sites": [["Ca", "2a", 0, 0, 0], ["La", "4i", 0, 0, 0.3158], ["N", "4j", 0.5, 0, 0.1737]], "relaxed_in": "r²SCAN", "starting_structure": "a calculated one from the Alexandria database"}, "ground_state": {"method": "r²SCAN", "program": "dft", "energy_above_hull_meV_per_atom": 109, "magnetic_order": "ferromagnetic", "kind_of_order_is_decided_in_this_method": false}, "notes_on_the_results": {"notes": ["By Löwdin's projections, N's p orbital along the axis of Vzz holds 1.39 electrons, and the two across it 1.38 each on average. These counts move charge from anions to cations, so they compare only between sites with like neighbours, and to about 0.03 electron. In our tests an imbalance of under 0.2 electron followed the gradient poorly.", "At Ca and La, a coarser mesh of k-points may change the gradient by up to a quarter, or by 0.04 × 10²¹ V/m² where it is small.", "The remaining notes are on the crystal's structure and ground state.", "The magnetic order is undecided, since no order with opposed spins was tried. DFT often gives a metal weak moments that the real one lacks, so this one's may not be real."]}, "run_times": {"this_property": ["r²SCAN single point with electric field gradients, 2 runs (5 atoms, spin-polarised): 55 s (3,645 k-points) and 58 s (1,728 k-points) on 16 vCPUs (Intel Xeon).", "r²SCAN single point (5 atoms, 960 k-points, spin-polarised): 2.1 min on 4 vCPUs (Intel Xeon).", "Together these used 39 vCPU-minutes."]}}